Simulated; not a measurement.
{"subject": "A step of wet etching: the Si–O bond of Si(OH)₂F–OSiH₃, attacked in water by water, helped by H₃PO₄, with 3 further water molecules", "context": "The cluster is a free molecule that stands for one site of SiO₂, with no lattice to hold it. The etchant is met in hot phosphoric acid. Clusters and etchants are crossed systematically, so this needn't be a workable etch, and one step's rate isn't a film's etch rate.", "cluster_smiles": "O[Si:1](O)(F)[O:2][SiH3]", "etchant_smiles": "[OH2:3].OP(O)(O)=O", "numbered_atoms": "1 is the centre, 2 leaves it, and 3 or an atom like it attacks. Protons on N, O, S and halogens are free to move, so the names are of the starting forms.", "total_charge": 0, "method": {"search": "A learned potential (OrbMol-v2), with a correction for the solvent that we fitted to DFT, searched at random for the complexes, intermediates and saddles, with protons passing directly or by way of the other molecules. It kept only paths on which the named etchant breaks the named bond, though a water may bind the centre too, and which leave the cluster's other bonds whole. So an attack by another of the molecules, on another bond or on a capping group may be faster. Most of that search ran on a quicker network that we taught to copy the potential, which then refined the lowest. All structures are closed shells, so no path by way of radicals, or of the solid's own electrons and holes, was searched.", "structures_and_vibrations": "B3LYP-D4 in PySCF, in a C-PCM continuum of water with SMD's radii (but at least 2 Å for metals), then converged the lowest candidates, followed each saddle downhill to both its ends by relaxations in short steps, and gave the vibrations, by differences of its forces. Its basis is def2-SVP on H to F, and def2-TZVP on heavier atoms without the main groups' f functions, with diffuse functions on N, chalcogens and halogens. Every structure, vibration and energy here is from DFT or beyond. ", "energies": "Final energies are single points by PySCF, in the def2-TZVPD basis with density fitting, in SMD's continuum of water at 25 °C, with SMD18's radii for Br and I and at least 2 Å for each metal. Elements past Kr have def2's scalar-relativistic core potentials, and there is no other relativity, no spin–orbit coupling and no counterpoise correction. The second continuum is C-PCM, with 1.2 times the van der Waals radii (1.32 Å for H, and at least 2.4 Å for metals) and no surface tensions. The values in a vacuum are on the same structures. There most ions with two or more negative charges don't bind their last electrons, which only the basis holds in. CCSD(T) is a composite estimate of its basis limit in a vacuum, with ωB97M-V's solvation energy added: Hartree–Fock in quadruple zeta, MP2's correlation extrapolated from triple and quadruple zeta (both by PySCF), and Psi4's DLPNO-CCSD(T) less its local MP2 in triple zeta, with its normal cut-offs, but for a tight one on pairs and looser ones on triples. The bases are jun-cc-pV(n+d)Z for H, B to F and Al to Cl, cc-pwCVnZ for the d block, and aug-cc-pwCVnZ less its highest diffuse shell for the heavier p block, with core potentials from Cu on. The d block's outer cores and the heavier p block's d shells are correlated, and other cores are frozen. On 14 small reactions of ours, the local approximation was 0.014 eV (0.6% of their mean size) from canonical CCSD(T) on average, and at most 0.04 eV (3%), and bound every complex a little too weakly.", "charges_and_bond_orders": "Charges, Wiberg's bond orders (both in intrinsic atomic orbitals) and frontier levels are ωB97M-V's in SMD. Atoms are numbered by their lines in that point's own structure, and angles are in degrees.", "free_energies": "A free energy adds to each method's energy the zero-point and thermal terms of a rigid rotor and harmonic oscillator, with Grimme's free-rotor entropy for soft modes, at 1 mol/L. Each state is the lowest arrangement that was found for it, with no symmetry number or entropy of conformers, so values are for one bond. Changes of conformer and of hydrogen bonds, the moves of protons away from an intermediate's centre or within the reactants' and products' complexes, and a metal's uptake of water are all taken to be fast.", "barriers_and_rates": "The barrier is the largest rise in free energy along the path, from the separate reactants, their complex, or any intermediate that is reached before that rise's top. B3LYP-D4, with estimated thermal terms, judges which minima off the path are so reached. But where such a minimum seemed deep enough to raise the barrier, and its way in lay within about 30 kJ/mol of that top, ωB97M-V at 25 °C settles it for all methods. Every method's barrier is along the path that is lowest by ωB97M-V, which needn't be its own lowest. Rates are Eyring's, with no tunnelling or recrossing. The continuum is that of pure water at 25 °C at every temperature, which is a rough stand-in for a hot or concentrated bath, and its own entropy is counted in the energy. Bringing molecules together costs a gas's entropy here, so a barrier from the separate reactants probably grows too fast with temperature, by roughly 15 kJ/mol in 100 K, and these rates give no reliable activation energy."}, "known_errors": "These calculations missed their check against measurements, in every method. On 31 measured rates of molecules in water, ωB97M-V's barriers are 13 kJ/mol (17%) off on average, which is over a hundredfold in rate. It orders 49 of 53 clearly different pairs of molecules' rates rightly, but its differences are about as far off as the measured ones are large. Against 19 etch rates of Si, Ge and their compounds, each taken as one site's barrier, it's 27 kJ/mol (30%) off, and orders only 16 of 21 clear pairs rightly, so it doesn't predict selectivities. Its 22 activation energies are 30 kJ/mol (51%) too low on average. No molecule tested an oxidation, fluoride's attack on Si, or any bond of Si or Ge but Si–O, and nothing tested HfO₂, ZrO₂, a low-k film or any III–V compound but AlN. For Si–O bonds, ωB97M-V's barriers are 13 kJ/mol (19%) too high on average for four methylsiloxanes with H₃O⁺ and OH⁻, but 30 (30%) too low against six etch rates of silica. Water's own path also runs in such a bath, so a barrier above water's doesn't mean that this etchant slows the step. In our own tests, three new searches in place of the one, with an earlier and less thorough way of following them up, moved 102 barriers by 4 kJ/mol (6%) on average, 13 of them by over 10, and by at most 26. Converging and vibrating the structures again in a triple-zeta basis on every atom moved 21 smaller cases' barriers by 1.2 kJ/mol (1.4%) on average, and by at most 4. The forces leave out the grid's response. Adding it, on a finer grid, moved 34 structures' free energies by 0.3 kJ/mol on average (0.4% of a typical barrier), and by at most 3.", "separate_reactants": {"about": "The zero of every level is the cluster alone at 1 mol/L, and the etchant together with its waters at 1 mol/L, each in the continuum.", "cluster": {"centre": "Si2", "centre's_charge": 2.03, "centre's_neighbours": [{"atoms": "Si2–O5", "group": "O(Si), which leaves", "length_ang": 1.601, "bond_order": 0.75, "charge": -1.02, "hydrogen_bonds_accepted": 0}, {"atoms": "Si2–O1", "group": "OH", "length_ang": 1.622, "bond_order": 0.77, "charge": -0.91, "hydrogen_bonds_accepted": 0, "angle_from_the_leaving_atom": 113}, {"atoms": "Si2–O3", "group": "OH", "length_ang": 1.62, "bond_order": 0.77, "charge": -0.91, "hydrogen_bonds_accepted": 0, "angle_from_the_leaving_atom": 109}, {"atoms": "Si2–F4", "group": "F", "length_ang": 1.611, "bond_order": 0.62, "charge": -0.59, "hydrogen_bonds_accepted": 0, "angle_from_the_leaving_atom": 107}], "highest_filled_eV": -11.373, "lowest_empty_eV": 0.613, "imaginary_modes_counted_as_real_per_cm": ["38i"]}, "etchant_with_its_waters": {"molecules": "H₃PO₄ + 4 H₂O", "highest_filled_eV": -11.133}}, "mechanism": "associative: the centre takes a new group, and the bond breaks afterwards", "lowest_path_found": [{"point": "the reactants' complex", "molecules": "Si₂H₅O₃F + H₃PO₄ + 4 H₂O", "free_energy_at_25_C_kJ_per_mol": {"ωB97M-V": 16.4, "PBE0-D3(BJ)": 9.1, "r²SCAN-D4": 5.8, "LC-ωPBE-D3(BJ)": 17.1, "CCSD(T)": 22.9, "ωB97M-V in C-PCM": 18.4}, "energy_without_thermal_terms_by_ωB97M-V_kJ_per_mol": -52.3, "centre": "Si2", "centre's_charge": 2.0, "centre's_neighbours": [{"atoms": "Si2–O5", "group": "O(Si), which leaves", "length_ang": 1.607, "bond_order": 0.75, "charge": -1.02, "hydrogen_bonds_accepted": 0}, {"atoms": "Si2–O1", "group": "OH", "length_ang": 1.623, "bond_order": 0.77, "charge": -0.91, "hydrogen_bonds_accepted": 1, "angle_from_the_leaving_atom": 113}, {"atoms": "Si2–O3", "group": "OH", "length_ang": 1.621, "bond_order": 0.77, "charge": -0.92, "hydrogen_bonds_accepted": 1, "angle_from_the_leaving_atom": 109}, {"atoms": "Si2–F4", "group": "F", "length_ang": 1.609, "bond_order": 0.62, "charge": -0.58, "hydrogen_bonds_accepted": 0, "angle_from_the_leaving_atom": 107}]}, {"point": "saddle 1", "what": "Between the two ends of its descents, Si2–O13 forms.", "unstable_mode_per_cm": "164i", "that_mode_mostly_changes": ["Si2–O13"], "free_energy_at_25_C_kJ_per_mol": {"ωB97M-V": 49.9, "PBE0-D3(BJ)": 53.8, "r²SCAN-D4": 47.9, "LC-ωPBE-D3(BJ)": 52.8, "CCSD(T)": 60.5, "ωB97M-V in C-PCM": 49.3}, "energy_without_thermal_terms_by_ωB97M-V_kJ_per_mol": -19.0, "centre": "Si2", "centre's_charge": 1.95, "centre's_neighbours": [{"atoms": "Si2–O5", "group": "O(Si), which leaves", "length_ang": 1.618, "bond_order": 0.73, "charge": -1.01, "hydrogen_bonds_accepted": 0}, {"atoms": "Si2–O1", "group": "OH", "length_ang": 1.638, "bond_order": 0.76, "charge": -0.9, "hydrogen_bonds_accepted": 0, "angle_from_the_leaving_atom": 119}, {"atoms": "Si2–O3", "group": "OH", "length_ang": 1.638, "bond_order": 0.73, "charge": -0.88, "hydrogen_bonds_accepted": 1, "angle_from_the_leaving_atom": 117}, {"atoms": "Si2–F4", "group": "F", "length_ang": 1.665, "bond_order": 0.54, "charge": -0.6, "hydrogen_bonds_accepted": 1, "angle_from_the_leaving_atom": 97}, {"atoms": "Si2–O13", "group": "OH₂", "length_ang": 2.279, "bond_order": 0.21, "charge": -0.73, "hydrogen_bonds_accepted": 0, "angle_from_the_leaving_atom": 83}]}, {"point": "intermediate 1", "what": "an adduct", "molecules": "Si₂H₇O₄F + H₃PO₄ + 3 H₂O", "free_energy_at_25_C_kJ_per_mol": {"ωB97M-V": 47.8, "PBE0-D3(BJ)": 46.3, "r²SCAN-D4": 42.4, "LC-ωPBE-D3(BJ)": 46.6, "CCSD(T)": 55.8, "ωB97M-V in C-PCM": 57.4}, "energy_without_thermal_terms_by_ωB97M-V_kJ_per_mol": -27.1, "centre": "Si2", "centre's_charge": 1.94, "centre's_neighbours": [{"atoms": "Si2–O5", "group": "O(Si), which leaves", "length_ang": 1.64, "bond_order": 0.7, "charge": -1.02, "hydrogen_bonds_accepted": 0}, {"atoms": "Si2–O1", "group": "OH", "length_ang": 1.676, "bond_order": 0.68, "charge": -0.86, "hydrogen_bonds_accepted": 1, "angle_from_the_leaving_atom": 118}, {"atoms": "Si2–O3", "group": "OH", "length_ang": 1.668, "bond_order": 0.7, "charge": -0.88, "hydrogen_bonds_accepted": 1, "angle_from_the_leaving_atom": 120}, {"atoms": "Si2–F4", "group": "F", "length_ang": 1.687, "bond_order": 0.53, "charge": -0.64, "hydrogen_bonds_accepted": 0, "angle_from_the_leaving_atom": 94}, {"atoms": "Si2–O14", "group": "OH₂", "length_ang": 1.916, "bond_order": 0.38, "charge": -0.7, "hydrogen_bonds_accepted": 0, "angle_from_the_leaving_atom": 88}]}, {"point": "saddle 2", "what": "Between the two ends of its descents, H30 moves from O7 to O8.", "unstable_mode_per_cm": "568i", "that_mode_mostly_changes": ["O7–H30", "O8–H30"], "free_energy_at_25_C_kJ_per_mol": {"ωB97M-V": 51.7, "PBE0-D3(BJ)": 43.6, "r²SCAN-D4": 36.4, "LC-ωPBE-D3(BJ)": 44.3, "CCSD(T)": 64.9, "ωB97M-V in C-PCM": 51.0}, "energy_without_thermal_terms_by_ωB97M-V_kJ_per_mol": -11.6, "centre": "Si2", "centre's_charge": 1.93, "centre's_neighbours": [{"atoms": "Si2–O5", "group": "O(Si), which leaves", "length_ang": 1.761, "bond_order": 0.52, "charge": -1.0, "hydrogen_bonds_accepted": 1}, {"atoms": "Si2–O1", "group": "OH", "length_ang": 1.663, "bond_order": 0.73, "charge": -0.9, "hydrogen_bonds_accepted": 0, "angle_from_the_leaving_atom": 90}, {"atoms": "Si2–O3", "group": "OH", "length_ang": 1.678, "bond_order": 0.68, "charge": -0.88, "hydrogen_bonds_accepted": 1, "angle_from_the_leaving_atom": 92}, {"atoms": "Si2–F4", "group": "F", "length_ang": 1.704, "bond_order": 0.51, "charge": -0.65, "hydrogen_bonds_accepted": 0, "angle_from_the_leaving_atom": 175}, {"atoms": "Si2–O7", "group": "OH", "length_ang": 1.738, "bond_order": 0.56, "charge": -0.76, "hydrogen_bonds_accepted": 1, "angle_from_the_leaving_atom": 88}], "other_changing_bonds": [{"atoms": "O7–H30", "length_ang": 1.206, "bond_order": 0.4}, {"atoms": "O8–H30", "length_ang": 1.201, "bond_order": 0.42}]}, {"point": "intermediate 2", "what": "an adduct", "molecules": "Si₂H₆O₄F⁻ + H₃PO₄ + H₃O⁺ + 2 H₂O", "free_energy_at_25_C_kJ_per_mol": {"ωB97M-V": 50.2, "PBE0-D3(BJ)": 45.8, "r²SCAN-D4": 39.2, "LC-ωPBE-D3(BJ)": 45.7, "CCSD(T)": 61.3, "ωB97M-V in C-PCM": 57.9}, "energy_without_thermal_terms_by_ωB97M-V_kJ_per_mol": -24.0, "centre": "Si2", "centre's_charge": 1.91, "centre's_neighbours": [{"atoms": "Si2–O5", "group": "O(Si), which leaves", "length_ang": 1.758, "bond_order": 0.52, "charge": -1.0, "hydrogen_bonds_accepted": 1}, {"atoms": "Si2–O1", "group": "OH", "length_ang": 1.662, "bond_order": 0.73, "charge": -0.9, "hydrogen_bonds_accepted": 0, "angle_from_the_leaving_atom": 92}, {"atoms": "Si2–O3", "group": "OH", "length_ang": 1.696, "bond_order": 0.65, "charge": -0.86, "hydrogen_bonds_accepted": 1, "angle_from_the_leaving_atom": 91}, {"atoms": "Si2–F4", "group": "F", "length_ang": 1.743, "bond_order": 0.47, "charge": -0.62, "hydrogen_bonds_accepted": 1, "angle_from_the_leaving_atom": 177}, {"atoms": "Si2–O7", "group": "OH", "length_ang": 1.695, "bond_order": 0.65, "charge": -0.85, "hydrogen_bonds_accepted": 1, "angle_from_the_leaving_atom": 89}], "imaginary_modes_counted_as_real_per_cm": ["21i"]}, {"point": "saddle 3", "what": "Between the two ends of its descents, H28 moves from O12 to O5.", "unstable_mode_per_cm": "594i", "that_mode_mostly_changes": ["O5–H28", "O12–H28"], "free_energy_at_25_C_kJ_per_mol": {"ωB97M-V": 55.8, "PBE0-D3(BJ)": 46.0, "r²SCAN-D4": 39.1, "LC-ωPBE-D3(BJ)": 48.1, "CCSD(T)": 69.6, "ωB97M-V in C-PCM": 62.4}, "energy_without_thermal_terms_by_ωB97M-V_kJ_per_mol": -7.8, "centre": "Si2", "centre's_charge": 1.92, "centre's_neighbours": [{"atoms": "Si2–O5", "group": "OH(Si), which leaves", "length_ang": 1.84, "bond_order": 0.43, "charge": -0.92, "hydrogen_bonds_accepted": 0}, {"atoms": "Si2–O1", "group": "OH", "length_ang": 1.661, "bond_order": 0.72, "charge": -0.9, "hydrogen_bonds_accepted": 0, "angle_from_the_leaving_atom": 87}, {"atoms": "Si2–O3", "group": "OH", "length_ang": 1.677, "bond_order": 0.68, "charge": -0.88, "hydrogen_bonds_accepted": 1, "angle_from_the_leaving_atom": 90}, {"atoms": "Si2–F4", "group": "F", "length_ang": 1.697, "bond_order": 0.52, "charge": -0.64, "hydrogen_bonds_accepted": 0, "angle_from_the_leaving_atom": 179}, {"atoms": "Si2–O7", "group": "OH", "length_ang": 1.687, "bond_order": 0.66, "charge": -0.86, "hydrogen_bonds_accepted": 1, "angle_from_the_leaving_atom": 87}], "other_changing_bonds": [{"atoms": "O5–H28", "length_ang": 1.199, "bond_order": 0.41}, {"atoms": "O12–H28", "length_ang": 1.207, "bond_order": 0.41}]}, {"point": "intermediate 3", "what": "an adduct", "molecules": "Si₂H₇O₄F + H₃PO₄ + 3 H₂O", "free_energy_at_25_C_kJ_per_mol": {"ωB97M-V": 46.0, "PBE0-D3(BJ)": 44.4, "r²SCAN-D4": 40.0, "LC-ωPBE-D3(BJ)": 43.1, "CCSD(T)": 55.8, "ωB97M-V in C-PCM": 43.0}, "energy_without_thermal_terms_by_ωB97M-V_kJ_per_mol": -20.7, "centre": "Si2", "centre's_charge": 1.93, "centre's_neighbours": [{"atoms": "Si2–O5", "group": "OH(Si), which leaves", "length_ang": 1.931, "bond_order": 0.36, "charge": -0.84, "hydrogen_bonds_accepted": 0}, {"atoms": "Si2–O1", "group": "OH", "length_ang": 1.656, "bond_order": 0.72, "charge": -0.89, "hydrogen_bonds_accepted": 0, "angle_from_the_leaving_atom": 83}, {"atoms": "Si2–O3", "group": "OH", "length_ang": 1.652, "bond_order": 0.72, "charge": -0.9, "hydrogen_bonds_accepted": 1, "angle_from_the_leaving_atom": 90}, {"atoms": "Si2–F4", "group": "F", "length_ang": 1.682, "bond_order": 0.53, "charge": -0.64, "hydrogen_bonds_accepted": 0, "angle_from_the_leaving_atom": 177}, {"atoms": "Si2–O7", "group": "OH", "length_ang": 1.682, "bond_order": 0.66, "charge": -0.86, "hydrogen_bonds_accepted": 1, "angle_from_the_leaving_atom": 85}], "imaginary_modes_counted_as_real_per_cm": ["124i"]}, {"point": "saddle 4", "what": "Between the two ends of its descents, Si2–O5 breaks.", "unstable_mode_per_cm": "110i", "that_mode_mostly_changes": ["Si2–O5"], "free_energy_at_25_C_kJ_per_mol": {"ωB97M-V": 50.6, "PBE0-D3(BJ)": 51.2, "r²SCAN-D4": 45.6, "LC-ωPBE-D3(BJ)": 51.8, "CCSD(T)": 60.9, "ωB97M-V in C-PCM": 48.2}, "energy_without_thermal_terms_by_ωB97M-V_kJ_per_mol": -12.4, "centre": "Si2", "centre's_charge": 1.96, "centre's_neighbours": [{"atoms": "Si2–O5", "group": "OH(Si), which leaves", "length_ang": 2.317, "bond_order": 0.19, "charge": -0.87, "hydrogen_bonds_accepted": 0}, {"atoms": "Si2–O1", "group": "OH", "length_ang": 1.638, "bond_order": 0.75, "charge": -0.89, "hydrogen_bonds_accepted": 0, "angle_from_the_leaving_atom": 78}, {"atoms": "Si2–O3", "group": "OH", "length_ang": 1.625, "bond_order": 0.77, "charge": -0.9, "hydrogen_bonds_accepted": 1, "angle_from_the_leaving_atom": 85}, {"atoms": "Si2–F4", "group": "F", "length_ang": 1.643, "bond_order": 0.58, "charge": -0.61, "hydrogen_bonds_accepted": 0, "angle_from_the_leaving_atom": 177}, {"atoms": "Si2–O7", "group": "OH", "length_ang": 1.661, "bond_order": 0.69, "charge": -0.86, "hydrogen_bonds_accepted": 1, "angle_from_the_leaving_atom": 80}]}, {"point": "the products' complex", "molecules": "SiH₃O₃F + H₃PO₄ + SiH₄O + 3 H₂O", "free_energy_at_25_C_kJ_per_mol": {"ωB97M-V": 28.7, "PBE0-D3(BJ)": 17.7, "r²SCAN-D4": 17.6, "LC-ωPBE-D3(BJ)": 27.7, "CCSD(T)": 34.3, "ωB97M-V in C-PCM": 26.1}, "energy_without_thermal_terms_by_ωB97M-V_kJ_per_mol": -39.2, "centre": "Si2", "centre's_charge": 2.0, "centre's_neighbours": [{"atoms": "Si2–O5", "group": "OH(Si), which leaves", "length_ang": 3.601, "bond_order": 0, "charge": -0.89, "hydrogen_bonds_accepted": 1}, {"atoms": "Si2–O1", "group": "OH", "length_ang": 1.617, "bond_order": 0.79, "charge": -0.94, "hydrogen_bonds_accepted": 0}, {"atoms": "Si2–O3", "group": "OH", "length_ang": 1.618, "bond_order": 0.79, "charge": -0.94, "hydrogen_bonds_accepted": 0}, {"atoms": "Si2–F4", "group": "F", "length_ang": 1.609, "bond_order": 0.62, "charge": -0.59, "hydrogen_bonds_accepted": 0}, {"atoms": "Si2–O15", "group": "OH", "length_ang": 1.633, "bond_order": 0.73, "charge": -0.9, "hydrogen_bonds_accepted": 1}]}], "barrier": {"at_25_C_kJ_per_mol": {"ωB97M-V": 55.8, "PBE0-D3(BJ)": 53.8, "r²SCAN-D4": 47.9, "LC-ωPBE-D3(BJ)": 52.8, "CCSD(T)": 69.6, "ωB97M-V in C-PCM": 62.4}, "range_over_the_methods_kJ_per_mol": 21.7, "that_range_as_percent_of_ωB97M-V's_barrier": 39, "by_ωB97M-V_it_runs": "from the separate reactants to saddle 3", "its_parts_by_ωB97M-V_kJ_per_mol": {"energy_in_a_vacuum": -38.9, "the_continuum": 31.1, "zero_point_energy": 1.5, "thermal_enthalpy": -6.6, "minus_T_times_entropy": 68.7}, "the_same_rise_by_the_structures'_B3LYP-D4_kJ_per_mol": 51.9}, "rates": [{"celsius": 25, "barrier_by_ωB97M-V_kJ_per_mol": 55.8, "log10_of_the_rate_per_second_with_1_mol_per_L_of_etchant": {"ωB97M-V": 3.0, "PBE0-D3(BJ)": 3.4, "r²SCAN-D4": 4.4, "LC-ωPBE-D3(BJ)": 3.6, "CCSD(T)": 0.6, "ωB97M-V in C-PCM": 1.9}, "log10_of_the_dilute_rate_constant_from_the_separate_reactants_by_ωB97M-V_L_per_mol_s": 3.0}, {"celsius": 80, "barrier_by_ωB97M-V_kJ_per_mol": 68.5, "log10_of_the_rate_per_second_with_1_mol_per_L_of_etchant": {"ωB97M-V": 2.7, "PBE0-D3(BJ)": 3.2, "r²SCAN-D4": 4.1, "LC-ωPBE-D3(BJ)": 3.4, "CCSD(T)": 0.7, "ωB97M-V in C-PCM": 1.8}}, {"celsius": 160, "barrier_by_ωB97M-V_kJ_per_mol": 87.2, "log10_of_the_rate_per_second_with_1_mol_per_L_of_etchant": {"ωB97M-V": 2.4, "PBE0-D3(BJ)": 3.1, "r²SCAN-D4": 3.8, "LC-ωPBE-D3(BJ)": 3.3, "CCSD(T)": 0.8, "ωB97M-V in C-PCM": 1.6}}], "net_reaction": {"about": "That bond's reaction with the neutral reagent, between separate molecules in the continuum with no explicit water, each at 1 mol/L but for water, which is pure. Against eight measured equilibria, ωB97M-V's net reactions are 28 kJ/mol (109%) too favourable for the four in which HF replaces a borate's OH, and 6 (47%) off on average for the rest.", "smiles": "O + O[Si](O)(F)O[SiH3] >> O[SiH3] + O[Si](O)(O)F", "free_energy_at_25_C_kJ_per_mol": {"ωB97M-V": 3.5, "PBE0-D3(BJ)": 3.8, "r²SCAN-D4": 2.5, "LC-ωPBE-D3(BJ)": 5.3, "CCSD(T)": 6.0, "ωB97M-V in C-PCM": 4.3}, "energy_without_thermal_terms_by_ωB97M-V_kJ_per_mol": 18.3}, "other_saddles_or_held_points": {"about": "These are the structures' own B3LYP-D4 energies, with no thermal terms, above the reactants' complex. None is on the paths above.", "list": [{"between": ["the products' complex", "intermediate 2"], "is_a_saddle": true, "energy_kJ_per_mol": 62.8, "changing_bonds_ang": ["Si–O 2.29", "O–H 1.03", "O–H 1.52"]}, {"between": ["intermediate 3", "intermediate 1"], "is_a_saddle": true, "energy_kJ_per_mol": 65.4, "changing_bonds_ang": ["O–H 1.07", "O–H 1.41", "O–H 1.24", "O–H 1.18"]}, {"between": ["the products' complex", "intermediate 1"], "is_a_saddle": true, "energy_kJ_per_mol": 83.0, "changing_bonds_ang": ["Si–O 1.89", "O–H 1.14", "O–H 1.28", "O–H 1.45", "O–H 1.05"]}]}, "starts_in_the_search": 10201, "doubts": ["Some of these results are doubtful; see the notes after them."], "series": ["Si–OSiH₃, with OH or F on the centre, in which what changes is the number of F groups on the centre", "Si(OH)₂F–OSiH₃ with each etchant"], "structures_ang": {"the separate cluster": ["O -0.941 -0.602 2.108", "Si -0.196 0.343 1.020", "O 1.367 0.497 1.417", "F -0.907 1.789 1.046", "O -0.298 -0.211 -0.478", "Si 0.208 -0.415 -2.037", "H -1.900 -0.738 2.070", "H 1.624 0.772 2.311", "H -0.472 0.583 -2.893", "H -0.159 -1.785 -2.459", "H 1.676 -0.231 -2.105"], "the reactants' complex": ["O -1.550 0.939 -0.607", "Si -1.633 -0.534 -1.283", "O -1.078 -1.727 -0.335", "F -3.207 -0.745 -1.542", "O -0.895 -0.616 -2.708", "Si 0.067 -1.388 -3.805", "O -1.309 -1.444 2.280", "O 2.458 2.047 2.268", "P 1.122 1.370 1.756", "O 0.798 1.710 0.335", "O 1.363 -0.143 2.011", "O 0.036 1.855 2.773", "O 1.720 -1.617 0.024", "O -2.367 1.156 2.049", "O 2.218 0.441 -1.671", "H -0.395 -1.158 2.460", "H -1.222 -1.664 0.661", "H -0.798 -2.165 -4.724", "H 0.999 -2.302 -3.106", "H 0.815 -0.366 -4.568", "H 1.771 1.017 -1.008", "H -1.829 -0.616 2.359", "H 2.490 3.016 2.180", "H -0.657 1.266 -0.298", "H 1.548 -0.763 1.168", "H 1.998 -0.976 -0.681", "H 0.791 -1.840 -0.202", "H -0.924 1.629 2.528", "H -3.138 1.680 2.317", "H 3.135 0.751 -1.698", "H -2.326 1.187 1.067"], "saddle 1": ["O -2.501 2.082 -1.077", "Si -1.628 0.782 -0.596", "O -0.455 0.201 -1.582", "F -2.735 -0.419 -0.915", "O -1.464 0.473 0.983", "Si -0.925 0.890 2.478", "O 2.359 1.489 0.012", "O 0.173 -2.233 1.464", "P 1.323 -2.160 0.416", "O 0.692 -2.058 -1.018", "O 1.937 -3.624 0.445", "O 2.318 -1.108 0.739", "O -0.168 2.465 -0.117", "O -2.222 -2.706 0.672", "O 1.639 1.422 -2.617", "H -3.373 1.884 -1.451", "H 0.278 0.766 -1.967", "H -1.487 2.206 2.868", "H 0.552 0.955 2.512", "H -1.400 -0.142 3.426", "H 3.071 1.927 0.500", "H 2.356 0.541 0.305", "H -0.769 -2.453 1.127", "H 0.250 -1.177 -1.251", "H 2.769 -3.732 -0.048", "H -0.162 3.174 -0.777", "H 0.776 2.173 -0.025", "H -2.292 -3.510 0.133", "H -2.499 -1.977 0.084", "H 1.491 2.314 -2.967", "H 2.099 1.554 -1.755"], "intermediate 1": ["O -0.235 -0.943 1.714", "Si 1.035 -1.594 0.836", "O 2.507 -0.809 0.786", "F 1.498 -2.609 2.102", "O 0.719 -2.827 -0.198", "Si 0.900 -3.359 -1.742", "O 2.719 1.901 1.310", "O -1.781 3.379 0.098", "P -0.842 2.600 1.078", "O 0.443 2.215 0.234", "O -1.608 1.248 1.342", "O -0.525 3.391 2.287", "O -1.944 -0.628 -1.452", "O 0.522 -0.382 -0.556", "O -2.522 2.042 -1.983", "H -0.335 -1.300 2.610", "H 3.164 -1.196 1.386", "H -0.222 -2.882 -2.587", "H 0.898 -4.840 -1.718", "H 2.181 -2.869 -2.308", "H 2.730 0.924 1.172", "H 2.731 2.028 2.272", "H -2.097 2.856 -0.722", "H 1.346 2.198 0.733", "H -1.056 0.421 1.509", "H -2.531 -0.992 -0.768", "H -2.009 -1.245 -2.199", "H 0.566 0.584 -0.342", "H -0.410 -0.521 -0.905", "H -2.373 1.080 -1.821", "H -3.470 2.128 -2.166"], "saddle 2": ["O 3.516 -0.822 -0.004", "Si 1.995 -1.238 -0.532", "O 1.225 -2.674 -0.133", "F 2.612 -1.977 -1.939", "O 1.278 -0.387 0.832", "Si 1.936 0.744 1.848", "O 1.105 -0.175 -1.579", "O -1.063 0.714 -1.031", "P -2.023 -0.121 -0.180", "O -2.649 -1.304 -0.960", "O -3.237 0.706 0.282", "O -1.256 -0.675 1.063", "O -1.065 -3.180 -1.602", "O -2.724 2.844 1.492", "O -0.441 3.236 0.111", "H 4.244 -1.102 -0.577", "H 0.825 -2.676 0.749", "H 2.590 1.839 1.095", "H 0.806 1.299 2.631", "H 2.909 0.133 2.784", "H -0.571 2.409 -0.398", "H 1.167 -0.372 -2.528", "H -1.862 3.105 1.068", "H -1.998 -2.067 -1.241", "H -3.037 1.590 0.819", "H -0.842 -3.158 -2.547", "H -0.209 -3.048 -1.126", "H -0.237 -0.572 1.025", "H -2.524 2.695 2.430", "H 0.023 0.283 -1.307", "H -0.493 3.949 -0.544"], "intermediate 2": ["O 3.351 -0.450 0.162", "Si 1.762 -0.686 -0.266", "O 0.899 -2.053 0.245", "F 2.228 -1.602 -1.673", "O 1.203 0.230 1.128", "Si 1.917 1.445 1.987", "O 0.965 0.409 -1.284", "O -1.238 1.545 -0.625", "P -2.168 0.544 0.148", "O -2.673 -0.587 -0.688", "O -3.366 1.391 0.675", "O -1.367 0.055 1.411", "O -1.174 -2.579 -1.235", "O -2.669 3.203 2.391", "O 0.177 -2.269 -3.399", "H 4.001 -0.824 -0.451", "H 0.573 -1.989 1.155", "H 2.548 2.444 1.091", "H 0.840 2.105 2.766", "H 2.936 0.920 2.928", "H 1.032 -2.111 -2.942", "H 1.012 0.204 -2.230", "H -2.558 4.080 1.987", "H -1.798 -1.779 -1.056", "H -3.112 2.124 1.336", "H -0.761 -2.483 -2.168", "H -0.380 -2.456 -0.609", "H -0.355 0.126 1.350", "H -1.786 2.969 2.721", "H -0.348 1.145 -0.925", "H 0.306 -3.071 -3.928"], "saddle 3": ["O 3.743 0.078 -0.400", "Si 2.338 -0.496 -1.076", "O 1.693 -1.986 -0.657", "F 3.136 -1.203 -2.396", "O 1.457 0.291 0.336", "Si 2.045 1.407 1.439", "O 1.411 0.476 -2.096", "O -0.995 1.340 -1.629", "P -1.827 0.350 -0.726", "O -2.268 -0.877 -1.604", "O -3.068 1.057 -0.266", "O -0.905 -0.157 0.402", "O -0.444 -2.582 -2.304", "O -3.684 1.362 2.104", "O -1.656 0.175 3.016", "H 4.551 -0.103 -0.901", "H 1.254 -2.016 0.206", "H 3.024 0.785 2.355", "H 2.637 2.571 0.747", "H 0.855 1.839 2.211", "H -1.019 0.783 3.426", "H 1.563 0.318 -3.040", "H -2.891 0.895 2.597", "H -1.540 -1.542 -1.865", "H -3.455 1.236 1.066", "H -0.734 -3.497 -2.166", "H 0.346 -2.466 -1.724", "H 0.278 0.079 0.372", "H -4.498 0.865 2.302", "H -0.054 1.033 -1.844", "H -1.291 -0.014 2.117"], "intermediate 3": ["O 3.461 -0.044 -0.656", "Si 1.947 -0.418 -1.213", "O 1.245 -1.881 -0.904", "F 2.465 -0.885 -2.743", "O 1.401 0.219 0.526", "Si 2.380 0.852 1.755", "O 0.941 0.787 -1.818", "O -1.500 1.378 -1.089", "P -2.118 0.394 -0.029", "O -2.755 -0.826 -0.759", "O -3.366 1.115 0.555", "O -1.086 0.010 0.996", "O -1.182 -2.329 -2.096", "O -2.927 3.121 2.109", "O 0.028 -2.474 1.446", "H 4.190 -0.189 -1.276", "H 0.890 -2.085 -0.001", "H 3.066 2.070 1.283", "H 1.421 1.191 2.831", "H 3.333 -0.170 2.227", "H -0.545 -3.245 1.315", "H 0.935 0.832 -2.787", "H -2.452 3.831 1.646", "H -2.110 -1.423 -1.302", "H -3.175 1.910 1.168", "H -0.261 -2.195 -1.759", "H -1.158 -2.069 -3.030", "H 0.395 0.171 0.724", "H -2.346 2.873 2.846", "H -0.547 1.175 -1.358", "H -0.568 -1.695 1.395"], "saddle 4": ["O 3.470 -0.326 -0.619", "Si 2.029 -0.621 -1.339", "O 1.204 -1.972 -0.973", "F 2.527 -1.043 -2.846", "O 1.389 0.083 0.775", "Si 2.260 1.194 1.661", "O 1.103 0.699 -1.741", "O -1.309 1.387 -0.913", "P -2.094 0.395 0.028", "O -2.774 -0.706 -0.843", "O -3.322 1.203 0.542", "O -1.205 -0.142 1.108", "O -1.261 -2.268 -2.195", "O -2.861 2.989 2.346", "O -0.070 -2.627 1.263", "H 4.255 -0.400 -1.184", "H 0.821 -2.177 -0.073", "H 2.736 2.296 0.794", "H 1.351 1.741 2.698", "H 3.411 0.528 2.309", "H -0.650 -3.372 1.042", "H 1.122 0.939 -2.682", "H -2.503 3.804 1.958", "H -2.151 -1.319 -1.387", "H -3.123 1.910 1.250", "H -0.339 -2.197 -1.849", "H -1.210 -1.998 -3.125", "H 0.403 0.039 0.935", "H -2.175 2.686 2.963", "H -0.381 1.110 -1.182", "H -0.655 -1.836 1.282"], "the products' complex": ["O 1.542 2.429 -0.904", "Si 1.198 1.201 -1.900", "O 1.989 -0.180 -1.612", "F 1.703 1.687 -3.347", "O 1.441 1.694 1.660", "Si 2.779 1.139 2.471", "O -1.442 -2.610 -0.744", "O -0.621 0.034 1.610", "P -2.009 0.324 1.139", "O -2.795 -0.944 0.690", "O -2.979 0.881 2.251", "O -2.052 1.415 0.015", "O 0.909 -1.759 0.257", "O -1.381 -1.152 -3.073", "O -0.421 0.991 -1.955", "H 1.523 2.238 0.072", "H 1.638 -0.797 -0.912", "H 2.504 1.036 3.926", "H 3.192 -0.194 1.964", "H 3.851 2.129 2.224", "H -1.666 -3.550 -0.667", "H -0.518 -2.503 -0.400", "H 0.625 1.119 1.670", "H -2.280 -1.632 0.136", "H -2.711 1.728 2.650", "H 1.514 -2.261 0.825", "H 0.424 -1.134 0.851", "H -1.477 -1.769 -2.309", "H -2.279 -1.022 -3.415", "H -1.397 1.287 -0.749", "H -0.802 0.176 -2.422"]}, "notes_on_the_results": {"doubts": ["For intermediate 3: a further imaginary mode of 124i cm⁻¹ remained, though it was pushed along that mode and relaxed again."]}, "run_times": ["search by a learned potential (OrbMol-v2) plus a model of solvation (31 atoms): 852 s on 32 vCPUs (AMD EPYC).", "convergence of saddles, with the descents to their ends, by B3LYP-D4 in C-PCM water, in PySCF, 7 runs (31 atoms): 866 to 1,438 s each on 16 vCPUs (AMD EPYC).", "relaxation of the lowest candidates by B3LYP-D4 in C-PCM water, in PySCF, 8 runs (31 atoms): 131 to 727 s each on 16 vCPUs (AMD EPYC).", "vibrations by B3LYP-D4 in C-PCM water, in PySCF, 10 runs (31 atoms): 752 to 1,586 s each on 32 vCPUs (AMD EPYC, Intel Xeon).", "def2-TZVPD single points in PySCF, in four functionals in SMD water, and in ωB97M-V also in C-PCM and a vacuum, 15 runs (31 atoms): 871 to 1,206 s each on 8 vCPUs (AMD EPYC, Intel Xeon).", "search by a learned potential (OrbMol-v2) plus a model of solvation, 3 runs (11 to 20 atoms): 97 to 636 s each on 16 vCPUs (AMD EPYC, Intel Xeon).", "relaxation of the lowest candidates by B3LYP-D4 in C-PCM water, in PySCF, 4 runs (3 to 11 atoms): 17 to 236 s each on 4 vCPUs (AMD EPYC).", "vibrations by B3LYP-D4 in C-PCM water, in PySCF, 4 runs (3 to 11 atoms): 7 to 245 s each on 4 vCPUs (AMD EPYC).", "relaxation of the lowest candidates by B3LYP-D4 in C-PCM water, in PySCF, 2 runs (20 atoms): 146 to 182 s each on 8 vCPUs (AMD EPYC).", "vibrations by B3LYP-D4 in C-PCM water, in PySCF, 2 runs (20 atoms): 343 to 352 s each on 16 vCPUs (AMD EPYC, Intel Xeon).", "def2-TZVPD single points in PySCF, in four functionals in SMD water, and in ωB97M-V also in C-PCM and a vacuum, 6 runs (3 to 20 atoms): 18 to 464 s each on 4 vCPUs (AMD EPYC, Intel Xeon).", "search by a learned potential (OrbMol-v2) plus a model of solvation, 3 runs (3 to 8 atoms): 10 to 142 s each on 4 vCPUs (AMD EPYC)."]}